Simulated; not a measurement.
{"formula": "BaC2O4", "space_group": "P-1", "property": "surface energy and band edges", "of": {"face": "(1 0 0)", "termination": "Ba, with 2 O at 0.27 Å beneath it as cut"}, "method": {"name": "r²SCAN on a slab, with HSE06 for the band edges that are marked so", "program": "dft", "known_error": "In our tests on ten faces, ionisation energies were on average 0.4 eV off in HSE06 and 0.8 in r²SCAN, and up to 1.1 and 1.7 too low (MgO), and seven faces' affinities 0.3 and 0.4 eV off on average, and up to 0.9 and 1.2; the surface energy is untested."}, "notes": ["The cut breaks 13.5 Ba–O (2.78 Å) bonds per nm², for the two new faces together.", "The slab is bare and stoichiometric. A learned potential (PET-OMat) chose its cut and starting positions, from which r²SCAN relaxed it, with its middle held. A reconstruction may have been missed.", "The remaining notes are on the crystal's structure and ground state.", "The gap in r²SCAN is typically 20 to 30% too narrow, by our tests."], "caution": "Some of these results are doubtful; see the notes after them.", "structure": {"cell": {"a": 4.553, "b": 5.121, "c": 8.802, "alpha": 79.41, "beta": 87.14, "gamma": 84.91}, "sites": [["Ba", "2i", 0.1461, 0.0074, 0.2533], ["C", "2i", 0.3659, 0.4993, 0.56], ["C", "2i", 0.3704, 0.6008, 0.0175], ["O", "2i", 0.2027, 0.7123, 0.5522], ["O", "2i", 0.2088, 0.5332, 0.1351], ["O", "2i", 0.3373, 0.2864, 0.6535], ["O", "2i", 0.3425, 0.8214, 0.9268]], "relaxed_in": "r²SCAN", "starting_structure": "a calculated one from the Alexandria database", "slab": {"atoms": 70, "thickness_A": 22.7, "surface_cell": {"a": 5.12, "b": 8.8, "gamma": 79.4}}}, "values": {"surface_energy_J_per_m2": 0.41, "ionisation_energy_eV": 5.7, "electron_affinity_eV": 2.13, "ionisation_energy_hse06_eV": 6.53, "electron_affinity_hse06_eV": 1.65, "gap_at_face_eV": 3.57, "tensile_surface_stress_averaged_over_directions_N_per_m": 0.3, "outer_atoms_move_out_from_slab_middle_A": {"Ba": -0.13}}, "ground_state": {"method": "r²SCAN", "program": "dft", "energy_above_hull_meV_per_atom": 77, "magnetic_order": "none"}, "notes_on_the_results": {"notes": ["Relaxing moves O atoms by up to 1.4 Å, so the values are of a face that has rearranged, and may no longer end as it was cut."]}, "run_times": {"this_property": ["The learned potential PET-OMat, first guess at the structure, which DFT may not use (14 atoms): 45 s on 4 vCPUs (AMD EPYC).", "The learned potential PET-OMat, screening and relaxations of candidate slabs, 3 runs (at most 128 atoms): from 2.4 min (1 face) to 9.6 min (15 faces) on 16 vCPUs, summing to 15 min.", "r²SCAN relaxation in a fixed cell, 6 runs (cell with vacuum): from 22 s (42 atoms, 8 k-points, 9 steps) to 68 s (70 atoms, 8 k-points, 7 steps) on 16 vCPUs, summing to 4.3 min.", "r²SCAN single point, 8 runs (cell with vacuum): from 6 s (42 atoms, 6 k-points) to 45 s (70 atoms, 10 k-points) on 16 vCPUs, summing to 2.6 min.", "r²SCAN single point, 4 runs: from 14 s (14 atoms, 54 k-points) to 29 s (42 atoms, 3 k-points, cell with vacuum) on 4 vCPUs (Intel Xeon), summing to 77 s.", "r²SCAN single point with band energies, 3 runs (cell with vacuum): from 57 s (84 atoms, 6 k-points, bands at 17 k-points) to 1.8 min (70 atoms, 12 k-points, bands at 29 k-points) on 16 vCPUs, summing to 4.4 min.", "r²SCAN single point with band energies, 2 runs (14 atoms, 32 k-points, bands at 1 k-point): 10 s each on 4 vCPUs (Intel Xeon).", "HSE06 single point with band energies (14 atoms, 32 k-points, bands at 3 k-points): 34 s on 16 vCPUs (Intel Xeon).", "HSE06 single point, 3 runs (cell with vacuum): from 45 s (42 atoms, 6 k-points) to 98 s (56 atoms, 4 k-points) on 16 vCPUs, summing to 3.4 min.", "Together these used 8.2 vCPU-hours.", "These runs were for 3 cuts of its faces together."]}}